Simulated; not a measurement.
{"property": "capture of carriers at a defect's level", "host": "wurtzite GaN", "formula": "GaN", "space_group": "P6_3mc", "defect": "P on a site of N next to an interstitial Ga", "symbol": "P_N–Ga_i", "level": "(+3/+2)", "method": "Every value is calculated by DFT, and not measured, in our plane-wave PAW DFT code. Each is under its method's name: the screened hybrid HSE06; DD-r²SCAN, which is r²SCAN with a share of 1/ε∞ = 0.184 of unscreened exact exchange; the middle-range hybrid HISS; or plain r²SCAN, whose gap is too narrow. The cell has 156 sites, on r²SCAN's lattice, with one mean-value k-point and smooth cutoffs centred on 480 eV (HSE06 and HISS) and 510 eV (DD-r²SCAN and r²SCAN). Each charge's start came from a search of many sites, shapes and spins in r²SCAN and HSE06, on an earlier build. HSE06 relaxed those starts. To find two states that a downhill path joins, one charge's structure is then given the other charge and relaxed. Each method relaxed both states at those spins, and followed each along the line through the minima, with closed shells kept unpolarised. Lower electronic states were searched for at both minima's structures, and not at the other points. The points take a looser SCF tolerance than the default, which moved a test's energy by under 0.2 meV. Where the carrier leaves its orbital on the defect, the difference of the two curves is extended as a straight line. Levels have Kumagai and Oba's correction (Phys. Rev. B 89, 195205), and count from that method's own band edges. The ions beyond the cell are added, as a second vibration that a point charge displaces, to the relaxation energies, Huang–Rhys factors, light, barriers and cross-sections. Cross-sections follow Alkauskas, Yan and Van de Walle (Phys. Rev. B 90, 075202), on each method's anharmonic curves. All take HSE06's electron–phonon coupling with the bands within 26 meV of the edge, uncorrected for the cell's charge, and a point charge's Sommerfeld factor at HSE06's harmonic mean mass. That analysis is by our own code. There is no spin–orbit coupling, dispersion term, vibrational entropy or narrowing of the gap by vibrations.", "lab_check": {"result": "This kind missed most of the marks that were set before it was compared with measurements. Only its levels passed. The figures are HSE06's, mostly for Si, Ge and GaN, and no gate oxide or silicon nitride was checked.", "levels": "Passed in HSE06 and DD-r²SCAN, and missed in the other two. 55 of 57 were found, and missed by 0.13 eV on average (10% of the gap), and by up to 0.67. DD-r²SCAN's missed by 0.13, HISS's by 0.18 and r²SCAN's by 0.28. Differences within a host missed by 0.14 eV, which is 90% of their mean size, though those over 0.2 eV had the right sign in 93% of pairs. The only three in oxides (Ga₂O₃ and ZnO) were all about 0.4 eV too shallow (34 to 71% of their depth). HSE06's gaps of GaN and AlN are 8% too narrow, and the other hybrids' 5 to 16% too wide. Oxides' gaps may be further off.", "relaxation_energies": "Missed. 20 were too large by 0.17 eV on average (53% of the measured mean), as an offset and not a factor, and the other hybrids' were larger still. In GaN about 0.07 eV of that comes from how the measured ones are defined. Changes within a host were good to 28%, and those over 0.1 eV had the right sign in 96% of pairs. Ten phonon energies were 37% too low, largely as they leave out the ions beyond the cell.", "light": "Missed. All 16 energies were too low, by 0.45 eV on average (17%; DD-r²SCAN's missed by 12% and HISS's by 11%) and by up to 1.3 in ZnO, though changes over 0.2 eV within a host all had the right sign. Ten widths in GaN were within 11% on average, but their order was unreliable.", "cross_sections": "Missed badly. 30 of 44 got a value. The 16 that release under three times their relaxation energy were off by a median factor of 10, and by up to 10⁵. The other 14 were off by a median factor of about 6,000, and by up to 10¹⁰ or more, nearly all too low, as were all 7 at attractive centres.", "barriers": "Missed. The cross-sections' own had a value for only 11, which missed by 0.02 eV on average, or as much as their size. Of the 16 classical barriers on the curves, 8 were under 0.1 eV, and the rest were 0.12 to 2.3 eV. So a high barrier or a small cross-section here doesn't show that the real capture is slow."}, "known_error": "A random sample, of 69 levels of 25 defects, was repeated in HSE06 in a cell about twice as large, at one k-point. In gaps over 2 eV the levels moved by 0.3% of the gap on average, the relaxation energies by 1.5% of their mean and the barriers by 5% of theirs. In narrower gaps those were 1.3%, 7% and 27%, the last mostly in a few cases. Cross-sections typically moved under twofold, but at worst by over 10⁵ (in Ge). By the later, fuller set of those repeats, about one in nine distances between the minima, and one in seven Huang–Rhys factors, moved by 10% or more. Searching 26 crossings in all coordinates changed their barriers by about 20% of their mean, and lowered 5 by over 0.1 eV. In a small cell, VASP's HSE06 repeated 172 sums of the two relaxation energies to 0.3% of their mean in the wider gaps, and to 0.5% in the narrower. In one more it ended in another electronic state, and was 55% higher. A barrier that rests on an extended curve is rough. Searching 61 defects again, with three times the random moves, found a lower state at 7 of their 183 stable charges (4%).", "definitions": "Q is the mass-weighted distance along the straight line from the higher charge's minimum (x = 0) to the lower's (x = 1). A charge's relaxation energy is its energy at the other's structure above its own minimum. Its phonon energy is from the cell's curvature along Q about that minimum, and its Huang–Rhys factor counts the phonons in its relaxation. A barrier on the curves is the least classical energy at which the two states meet, with the carrier at its band's edge. Tunnelling or a crossing off the line can make a real activation energy far lower, and a repulsive centre's field adds to it. Marcus's is (released − λ)²/4λ, for the mean relaxation energy λ, where the two are within twofold. A capture is inverted if it releases more than the final charge's relaxation energy. Light's energies are vertical ones, between the level and that band's edge. They're given where they lie in the gap and both charges keep the carrier on the defect, and don't show that it glows. A width is at half height, for a Gaussian. It takes one vibration along the line for all those in the cell, and so is narrower than they would give wherever soft and stiff ones both take part. A cross-section is for direct capture by many phonons alone, into one final structure, and is the coefficient over √(3kT/m), with the density-of-states mass. It leaves out capture through excited or hydrogen-like states, other vibrations, Auger capture and light, so a real one can be far larger. The carrier is taken to be in its band, though many oxides trap holes by themselves. A host's atom between the sites, with an empty site beside it, has sometimes just swung aside by about 1 Å, with its bonds whole. A small v is a vacancy.", "notes_with_values_in_HSE06_unless_they_name_another_method": ["Some of these results are doubtful; see the notes after them."], "band_gap_eV": {"HSE06": 3.21, "DD-r²SCAN": 3.69, "HISS": 4.06, "r²SCAN": 2.36}, "level_above_valence_band_eV": {"HSE06": 2.24, "DD-r²SCAN": 2.42, "HISS": 2.65, "r²SCAN": 1.6}, "distance_between_the_minima_u½Å": {"HSE06": 1.93, "DD-r²SCAN": 2.07, "HISS": 2.11, "r²SCAN": 1.86}, "longest_move_of_an_atom_Å": {"HSE06": 0.17, "DD-r²SCAN": 0.18, "HISS": 0.2, "r²SCAN": 0.16}, "part_of_each_relaxation_energy_from_ions_beyond_the_cell_eV": 0.14, "states": [{"charge": 3, "net_spin_μB": 0, "structure_in_HSE06": "One Ga lies between the sites, with 3 N at 1.95 to 1.97 Å, 1 P at 2.43 Å and 6 Ga at 2.44 to 2.61 Å. One P lies on a 4-fold site of N, with 5 Ga at 2.25 to 2.43 Å. Those two atoms are 2.43 Å apart.", "relaxation_energy_eV": {"HSE06": 0.69, "DD-r²SCAN": 0.74, "HISS": 0.8, "r²SCAN": 0.64}, "phonon_energy_meV": {"HSE06": 36, "DD-r²SCAN": 35, "HISS": 36, "r²SCAN": 35}, "Huang_Rhys_factor": {"HSE06": 17.0, "DD-r²SCAN": 19.0, "HISS": 20.0, "r²SCAN": 16.0}}, {"charge": 2, "net_spin_μB": 1, "structure_in_HSE06": "One Ga lies between the sites, with 3 N at 1.96 to 2.05 Å, 6 Ga at 2.40 to 2.56 Å and 1 P at 2.57 Å. One P lies on a 4-fold site of N, with 5 Ga at 2.22 to 2.57 Å. Those two atoms are 2.57 Å apart.", "relaxation_is_a_rough_one_from_an_extended_curve_in": "r²SCAN", "relaxation_energy_eV": {"HSE06": 0.58, "DD-r²SCAN": 0.65, "HISS": 0.71, "r²SCAN": 0.54}, "phonon_energy_meV": {"HSE06": 33, "DD-r²SCAN": 33, "HISS": 34, "r²SCAN": 33}, "Huang_Rhys_factor": {"HSE06": 15.0, "DD-r²SCAN": 17.0, "HISS": 18.0, "r²SCAN": 14.0}}], "electron_capture": {"reaction": "P_N–Ga_i(+3) + e⁻ → P_N–Ga_i(+2)", "centre": "attractive", "energy_released_eV": {"HSE06": 0.97, "DD-r²SCAN": 1.27, "HISS": 1.41, "r²SCAN": 0.77}, "barrier_rests_on_an_extended_curve_in": "HSE06, DD-r²SCAN, HISS and r²SCAN", "barrier_on_the_curves_eV": {"HSE06": 0.09, "r²SCAN": 0.03}, "Marcus's_barrier_eV": {"HSE06": 0.04, "DD-r²SCAN": 0.12, "HISS": 0.14, "r²SCAN": 0.01}, "emitted_light_eV": {"HSE06": 0.39, "DD-r²SCAN": 0.62, "HISS": 0.71}, "its_width_at_0_K_eV": {"DD-r²SCAN": 0.37, "HISS": 0.39}, "absorbed_light_that_frees_the_carrier_eV": {"HSE06": 1.66, "DD-r²SCAN": 2.01, "HISS": 2.21, "r²SCAN": 1.4}, "doubts_on_the_cross_section": "With the coupling at P_N–Ga_i(+3) instead, HSE06 gives 3.5e-14 cm². A value over 2.1e-13 cm² passes what s-wave scattering allows at 300 K, so it only shows that the capture is very fast.", "direct_multiphonon_cross_section_at_300_K_cm²": {"HSE06": 6.3e-13, "DD-r²SCAN": 7.3e-14, "HISS": 3.7e-14, "r²SCAN": 2.2e-12}, "its_range_among_the_hybrids_in_decades": 1.2, "in_HSE06": {"coupling_eV_per_u½Å": 0.19, "coupling_taken_at": "P_N–Ga_i(+2)", "Sommerfeld_factor_at_300_K": 22.0, "coefficient_at_300_K_cm³_per_s": 1.6e-05, "cross_section_cm²": {"150 K": 8.7e-13, "450 K": 6e-13}, "its_activation_energy_near_300_K_eV": -0.01}}, "hole_capture": {"reaction": "P_N–Ga_i(+2) + h⁺ → P_N–Ga_i(+3)", "centre": "repulsive", "energy_released_eV": {"HSE06": 2.24, "DD-r²SCAN": 2.42, "HISS": 2.65, "r²SCAN": 1.6}, "Marcus's_barrier_eV": {"HSE06": 1.01, "DD-r²SCAN": 1.07, "HISS": 1.19, "r²SCAN": 0.44}, "emitted_light_eV": {"HSE06": 1.55, "DD-r²SCAN": 1.68, "HISS": 1.85, "r²SCAN": 0.96}, "its_width_at_0_K_eV": {"HSE06": 0.43, "DD-r²SCAN": 0.43, "HISS": 0.45, "r²SCAN": 0.41}, "absorbed_light_that_frees_the_carrier_eV": {"HSE06": 2.82, "DD-r²SCAN": 3.07, "HISS": 3.35}, "doubts_on_the_cross_section": "In HSE06 the capture releases over three times its relaxation energy, where one vibration gives far too little, and other routes usually take over. A point charge overstates the repulsion of so heavy or weakly screened a carrier.", "direct_multiphonon_cross_section_at_300_K_cm²": {"HSE06": "under 1e-24", "DD-r²SCAN": "under 1e-24", "HISS": "under 1e-24", "r²SCAN": 6.7e-23}, "in_HSE06": {"coupling_eV_per_u½Å": 0.014, "coupling_taken_at": "P_N–Ga_i(+3)", "Sommerfeld_factor_at_300_K": 7.2e-05}}, "agreement_between_methods": {"the_level_lies": {"in the gap's upper half": "HSE06, DD-r²SCAN, HISS and r²SCAN"}, "the_lower_barrier_on_the_curves_is": {"the electron's": "HSE06, DD-r²SCAN, HISS and r²SCAN"}, "the_electron's_capture_is": {"inverted": "HSE06, DD-r²SCAN, HISS and r²SCAN"}, "the_hole's_capture_is": {"inverted": "HSE06, DD-r²SCAN, HISS and r²SCAN"}, "range_of_λ_among_the_hybrids_as_percent_of_its_mean": 17}, "atoms_in_HSE06": {"orbital_that_takes_the_carrier": "By Löwdin's projections at x = 0.5 and one k-point, which can make like atoms differ, it has 34% on Ga1 (mostly s), 8% on N3 (mostly p) and 7% on P1 (mostly p), and 7% on the half of the atoms that is furthest from the defect.", "bonds_and_near_distances_that_change_most_Å_from_+3_to_+2": ["Ga1–P1 2.427 → 2.566", "Ga9–N3 2.120 → 1.992", "Ga6–N3 2.090 → 2.191", "Ga6–Ga1 2.482 → 2.399", "N3–Ga1 1.967 → 2.046", "Ga8–Ga1 2.614 → 2.564"], "columns": "atom | place at x = 0, in Å from the defect's middle | move to x = 1, in Å | moments at x = 0 and 1, in μB | Bader charges likewise", "nearest_atoms": ["Ga1 | -0.73 -0.42 0.87 | -0.04 -0.02 0.07 | 0.00 0.27 | 1.52 1.11", "P1 | 0.73 0.42 -0.87 | 0.04 0.02 -0.03 | 0.00 0.08 | -1.14 -1.13", "N1 | 0.71 -1.42 1.73 | 0.01 -0.01 0.03 | 0.00 0.03 | -1.70 -1.69", "N2 | -0.88 1.32 1.73 | 0.00 0.02 0.04 | 0.00 0.03 | -1.70 -1.69", "N3 | -2.30 -1.33 1.63 | -0.09 -0.05 0.13 | 0.00 0.10 | -1.70 -1.68", "Ga2 | 2.58 1.48 -0.14 | 0.01 0.01 -0.02 | 0.00 0.01 | 1.56 1.54", "Ga3 | 0.74 0.43 -3.15 | 0.02 0.01 0.00 | 0.00 0.01 | 1.57 1.56", "Ga4 | 0.90 -1.79 -0.33 | -0.04 0.05 -0.02 | 0.00 0.03 | 1.50 1.48", "Ga5 | -1.11 1.67 -0.33 | 0.02 -0.06 -0.02 | 0.00 0.03 | 1.50 1.48", "Ga6 | -2.56 -1.47 -0.44 | 0.08 0.05 0.01 | 0.00 0.05 | 1.65 1.60", "Ga7 | 0.94 0.54 2.49 | 0.00 0.00 -0.01 | 0.00 0.00 | 1.65 1.64", "Ga8 | -2.57 0.52 2.47 | -0.01 -0.02 0.02 | 0.00 0.01 | 1.67 1.66", "N4 | -0.86 -2.37 -0.89 | 0.02 -0.06 -0.07 | 0.00 0.06 | -1.66 -1.65", "N5 | -2.50 0.45 -0.90 | -0.05 0.04 -0.07 | 0.00 0.07 | -1.66 -1.65", "Ga9 | -4.04 -2.33 2.32 | 0.00 0.00 0.03 | 0.00 0.03 | 1.69 1.69"]}, "curves_in_HSE06": {"columns": "x | Q in u½Å | the cell's energy in eV above its own minimum, of P_N–Ga_i(+3) | of P_N–Ga_i(+2). Brackets mark a point that the curve leaves out, as one charge's electrons are changing their state there or before it, and a dash one that wasn't obtained.", "points": ["-2.06 | -3.98 | 2.613 | –", "-1.54 | -2.96 | 1.410 | –", "-1.02 | -1.96 | 0.608 | (1.353)", "-0.50 | -0.97 | 0.144 | (0.838)", "0.00 | 0.00 | 0.000 | 0.439", "0.25 | 0.48 | 0.035 | 0.259", "0.50 | 0.96 | 0.139 | 0.119", "0.75 | 1.45 | 0.310 | 0.030", "1.00 | 1.93 | 0.547 | 0.000", "1.54 | 2.96 | 1.275 | 0.150", "2.07 | 3.99 | 2.282 | 0.610", "2.61 | 5.03 | 3.579 | 1.407", "3.17 | 6.11 | 5.221 | 2.606"]}, "host_crystal": {"primitive_cell_Å": ["3.1839 0.0000 0.0000", "-1.5920 2.7574 0.0000", "0.0000 0.0000 5.1846"], "supercell_matrix": [[3, -1, 1], [-2, -3, 2], [1, -2, -2]], "nearest_image_Å": 12.6, "means_over_directions_in_r²SCAN": {"optical_permittivity": 5.43, "static_permittivity": 9.95, "mean_longitudinal_optical_phonon_meV": 91}, "masses_of_one_band_and_valley_in_HSE06": {"electron": {"density_of_states": 0.2, "harmonic_mean": 0.2}, "hole": {"density_of_states": 1.4, "harmonic_mean": 0.51}}}, "notes_on_the_results": {"notes_with_values_in_HSE06_unless_they_name_another_method": ["This P_N–Ga_i(+2) lies 0.13 eV above the lowest that was found at that charge, and so is metastable. The level between the two charges' lowest states is at 2.11 eV from the valence band's edge.", "P_N–Ga_i(+2) is never the lowest charge (a negative U), by at least 0.12 eV: +3 and +1 are equal at 1.99 eV from the valence band's edge."]}, "run_times": ["HSE06 relaxation and search for lower electronic states in our DFT code, 4 runs (157 atoms): 21 to 28 s each on one H100.", "HSE06 in our DFT code: both charges' relaxations, the points of both curves, and the searches for lower electronic states (157 atoms): 184 s on one H100.", "HSE06 relaxation of the perfect supercell, and band edges in the primitive cell, in our DFT code (156 atoms): 19 s on one H200.", "HSE06 electron–phonon couplings with the band edges in our DFT code (157 atoms): 121 s on one H100.", "DD-r²SCAN in our DFT code: both charges' relaxations, the points of both curves, and the searches for lower electronic states (157 atoms): 212 s on one H100.", "DD-r²SCAN relaxation of the perfect supercell, and band edges in the primitive cell, in our DFT code (156 atoms): 17 s on one H200.", "HISS in our DFT code: both charges' relaxations, the points of both curves, and the searches for lower electronic states (157 atoms): 192 s on one H100.", "HISS relaxation of the perfect supercell, and band edges in the primitive cell, in our DFT code (156 atoms): 28 s on one H200.", "r²SCAN in our DFT code: both charges' relaxations, the points of both curves, and the searches for lower electronic states (157 atoms): 644 s on 32 vCPUs (Intel Xeon 6975P-C).", "r²SCAN relaxation of the perfect supercell, and band edges in the primitive cell, in our DFT code (156 atoms): 12 s on one H200."]}